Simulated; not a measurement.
{"formula": "Mg4Ni3Sn8", "space_group": "P-4m2", "property": "optical response and colour of a metal", "method": {"name": "r²SCAN", "program": "dft", "known_error": "In our tests on 21 metals, its reflectance near 633 nm missed the measured one by 4 percentage points in the median, but by 19 to 28 in copper, TiN and AuAl₂, and in an earlier test by 38 in VN."}, "notes": ["The spectrum is that of independent particles, without local fields or spin–orbit coupling. The free electrons' damping isn't calculated, but taken as 0.1 eV. The transitions between bands are smeared by 0.1 eV, and their lifetimes, which would smooth peaks and dips, are left out.", "A reflectance is a flat surface's at normal incidence, and the colour is that of its mirror reflection in daylight. They and ε are means over polarisations. The film is free-standing and has that mean ε, and the sunlight is AM1.5G. The sphere is far smaller than the wavelength, and a value for a range is a mean over photon energy.", "The lowest plasmon is taken as the first energy at which ε₁ rises through zero with an ε₂ under 2, or under 5 if that zero is sharp. The strongest peak of energy loss can lie far higher. Over 8 eV ε₁ often grazes zero, so the plasmon can be many eV wide, and another zero could have counted. Its energy hasn't been tested against measurement.", "The remaining notes are on the crystal's structure and ground state.", "r²SCAN puts grey tin, the reference for Sn, about 0.1 eV per atom too far below white tin, the metal (against the real difference in Mehl et al., arXiv:2010.07168). So a metal's formation energy can be about 0.1 eV too high for each Sn atom, as our fit to measured intermetallics also finds, with a wide scatter. That changes its energy above the hull only where elemental Sn is a competing phase."], "values": {"unscreened_plasma_energy_of_free_electrons_eV": 4.89, "least_unscreened_plasma_energy_over_polarisations_eV": 3.6, "polarisation_of_plasmon_and_onset": "across c", "lowest_plasmon_eV": 13.78, "interband_onset_eV": null, "reflectance_percent": {"450 nm": 65, "550 nm": 68, "633 nm": 69, "650 nm": 69}, "permittivity_at_633_nm": {"ε1": -14, "ε2": 24}, "interband_ε2": {"0.5 eV": 122, "0.75 eV": 60, "1 eV": 49, "1.25 eV": 38, "1.5 eV": 30, "2 eV": 23, "3 eV": 14, "5 eV": 4.6}, "plasmonic_quality_−ε1/ε2_at_633_nm": 0.56, "colour_CIELAB": {"L*": 86, "a*": 0, "b*": 3, "C*": 3}, "sunlight_absorbed_by_an_opaque_piece_percent": 28, "daylight_through_a_10_nm_film_percent": 18, "width_of_hyperbolic_range_eV": 0.0, "absorption_of_a_small_sphere_in_water_um2_per_um3": {"400 to 700 nm": 13, "700 to 1350 nm": 3.3}, "mean_interband_ε2_from_800_to_2500_nm": 53}, "structure": {"cell": {"a": 4.27, "c": 17.716}, "sites": [["Mg", "2g", 0, 0.5, 0.0959], ["Mg", "2g", 0, 0.5, 0.5912], ["Ni", "1a", 0, 0, 0], ["Ni", "1b", 0.5, 0.5, 0], ["Ni", "1c", 0.5, 0.5, 0.5], ["Sn", "2e", 0, 0, 0.2855], ["Sn", "2f", 0.5, 0.5, 0.2275], ["Sn", "2g", 0, 0.5, 0.4217], ["Sn", "2g", 0, 0.5, 0.9156]], "relaxed_in": "r²SCAN", "starting_structure": "a calculated one from the Alexandria database"}, "ground_state": {"method": "r²SCAN", "program": "dft", "energy_above_hull_meV_per_atom": 103, "magnetic_order": "none"}, "notes_on_the_results": {"notes": ["The free electrons' plasma energy is 4.89 eV (5.4 across c and 3.6 along c). The plasmon is given for light polarised across c, where the crystal conducts best. With the transitions between bands, the lowest plasmon lies at 13.78 eV, where that polarisation's ε₁ rises through zero and ε₂, with the free electrons' part, is 0.31.", "For light polarised across c, the ε₂ of the transitions between bands is already over 1 at 0.3 eV, the lowest energy that is looked at, so no onset is given. A clear window, in which it stays under 1 just above the plasmon, is looked for only where the plasmon lies under 5 eV.", "At 633 nm, depending on the polarisation, it reflects 71% across c and 66% along c, a contrast of 5 points.", "The absorption of a small sphere of it in water has no strong, clear peak between 0.5 and 5 eV, but rises to 92 μm² per μm³ by 5 eV. The sphere's plasmon needs ε₁ near −3.5 and a small ε₂."]}, "run_times": {"this_property": ["r²SCAN single point with independent-particle optics (15 atoms, 196 k-points, 98-point k-mesh for the optics, 214 bands, k·p interpolation between the k-points): 3.9 min on 4 vCPUs (Intel Xeon)."]}}